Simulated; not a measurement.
{"material": "amorphous Si₇₂La₂₈ oxide", "family": "silicate glasses and oxynitrides", "design": {"base": "Si", "second": "La", "second_percent": 28, "third": null, "third_percent": 0, "fourth": null, "fourth_percent": 0, "nitrogen": 0}, "nominal_atomic_percent": {"La": 9.79, "O": 65.03, "Si": 25.17}, "method": "The learned potential PET-MAD-S 1.6 cooled 6 melts of about 102 atoms (starting temperature 3700 to 4100 K) at 81 to 91 K/ps, with its pressure corrected to DFT's, to 45% of their starting temperature, and then to 300 K in a few ps. r²SCAN+rVV10 then relaxed each glass's atoms and volume at 0 K. Springs kept the hot anions from pairing. So fast a quench leaves more disorder than a real glass has, and the composition may really crystallise or unmix. VASP then calculated the cells in r²SCAN+rVV10 at one k-point, without spin. A cell counts as relaxed if no force is over 0.15 eV/Å. A learned potential proposes how the ions follow a strain or a field, and directions in which it slides are pinned. That can leave one cell's modulus a fifth too high. The moduli are Voigt's averages, an upper bound. Neighbours are counted within 1.32 times the cation's usual distance to its three nearest anions, and their means are over the cations. The mean bond length averages each kind of bond's median. The formation energy is from the elements' crystals and molecules, whose runs had their own cutoff and k-meshes, with no correction. ε∞ and the Born charges are plain r²SCAN's. The spectrum is VASP's r²SCAN+U, with a U of 3 eV on La's 4f shell, in Dudarev's form. It is of independent electrons on a 2×2×2 mesh, with the empty bands raised by HSE06's shift from r²SCAN+U's levels. Tauc's line is fitted where α is 30,000 to 200,000 per cm, and no gap is given where it ends well below the cells' lowest transitions. The index is at 633 nm, from ε∞ in a finite field, with that spectrum's dispersion.", "check_against_measurements": {"summary": "Against measurements on dense films and bulk glasses of oxides and oxynitrides, this method's mean error, and its root-mean-square error in a change, were: density 1% low and 5% (45 cases); Young's modulus 18% low and 21% (29 cases); index 1% high and 3% (34 cases); dielectric constant κ 3% low and 37% (76 cases); Tauc gap 13% low and 23% (31 cases, and 1 with no value). Over amorphous materials of all sorts, they were 1% high and 2% for 50 bond lengths, and 1% high and 13% for 53 coordination numbers. No formation energy or thermal conductivity was compared. Those cases had no U on La, so the Tauc gap and the index with it haven't been compared with measurements.", "properties": {"density": {"bar": "met", "least_change_taken_as_resolved": "12%"}, "Young's modulus": {"bar": "missed, with an error in a change of 21% (23% among films), against a bar of 11% and 64% for predicting no change", "least_change_taken_as_resolved": "26%"}, "refractive index": {"bar": "missed, with an error in a change of 4.1% among films, against a bar of 3.5% and 19% for predicting no change", "least_change_taken_as_resolved": "7%"}, "dielectric constant κ": {"bar": "missed, with an error in a change of 37% (45% among films), against a bar of 15% and 90% for predicting no change", "least_change_taken_as_resolved": "57%"}, "Tauc gap": {"bar": "missed, with an error in a change of 23%, against a bar of 9% and 39% for predicting no change", "least_change_taken_as_resolved": "26%"}, "mean bond length": {"bar": "missed, with an error in a change of 2.7% among films, against a bar of 2% and 22% for predicting no change", "least_change_taken_as_resolved": "4%"}, "mean coordination number": {"bar": "missed, with an error in a change of 13% (15% among films), against a bar of 10% and 69% for predicting no change", "least_change_taken_as_resolved": "17%"}}}, "density_g_per_cm3": {"mean": 3.576, "standard_error": 0.026, "cells": 6}, "youngs_modulus_gpa": {"mean": 66.174, "standard_error": 1.951, "cells": 6}, "refractive_index": {"mean": 1.662, "standard_error": 0.004, "cells": 4}, "static_dielectric_constant": {"mean": 9.149, "standard_error": 0.287, "cells": 4}, "tauc_gap_ev": {"mean": 6.646, "standard_error": 0.041, "cells": 4}, "mean_coordination": {"mean": 4.77, "standard_error": 0.039, "cells": 6}, "mean_bond_length_angstrom": {"mean": 1.968, "standard_error": 0.007, "cells": 6}, "formation_energy_ev_per_atom": {"mean": -3.208, "standard_error": 0.005, "cells": 6}, "reuss_lower_bound_on_youngs_modulus_gpa": 56.689, "neighbours": {"La": {"O": {"number": 6.683, "median_distance_angstrom": 2.491}}, "O": {"La": {"number": 1.013, "median_distance_angstrom": 2.491}, "Si": {"number": 1.553, "median_distance_angstrom": 1.627}}, "Si": {"O": {"number": 4.02, "median_distance_angstrom": 1.627}}}, "spectrum": {"note": "Near and below the gap it includes the defect states that so fast a quench leaves.", "photon_energy_ev": [5.6, 6.1, 6.6, 7.1, 7.6, 8.1, 8.6, 9.1, 9.6], "epsilon_2": [0.0, 0.003, 0.035, 0.156, 0.538, 1.17, 1.794, 2.261, 2.376]}, "notes_on_the_results": {"remarks": ["HSE06's highest filled and lowest empty levels at Γ, which may be a defect's, lie 6.24, 6.24, 6.16, 5.80 eV apart in the cells. It puts the six levels on each side of the gap 1.19 eV further apart, on average, than r²SCAN+U does.", "Tauc's line is fitted to the cells' mean r²SCAN+U spectrum of independent electrons, raised by that much, where α is 30,000 to 200,000 cm⁻¹. α first reaches 10,000 cm⁻¹ at 6.75 eV and 100,000 cm⁻¹ at 7.60 eV.", "The cells' own indices are 1.663, 1.665, 1.651, 1.670, and those cells' mean density is 3.591 g/cm³."]}, "run_times": ["melt and quench on the learned potential PET-MAD-S 1.6 (with VASP's single points, to correct its pressure), 6 runs (100 to 103 atoms): 3,291 to 8,904 s each on 4 vCPUs (AMD EPYC, Intel Xeon).", "r²SCAN+rVV10 relaxation in VASP, 6 runs (100 to 103 atoms): 484 to 1,153 s each on 16 vCPUs (AMD EPYC, Intel Xeon).", "r²SCAN response to a field in VASP, 4 runs (100 to 103 atoms): 1,217 to 2,822 s each on 16 vCPUs (AMD EPYC, Intel Xeon).", "r²SCAN+rVV10 force constants in VASP, 4 runs (100 to 103 atoms): 872 to 1,051 s each on 16 vCPUs (AMD EPYC).", "r²SCAN+rVV10 elastic constants in VASP, 6 runs (100 to 103 atoms): 887 to 1,798 s each on 16 vCPUs (AMD EPYC, Intel Xeon).", "HSE06 levels in VASP, 4 runs (100 to 103 atoms): 203 to 337 s each on 16 vCPUs (AMD EPYC, Intel Xeon).", "r²SCAN response to a field in VASP (again, by damped steps, as the Born charges had missed their sum rule), 3 runs (100 to 103 atoms): 1,877 to 2,993 s each on 16 vCPUs (AMD EPYC).", "r²SCAN+U levels in VASP, 4 runs (100 to 103 atoms): 162 to 206 s each on 4 vCPUs (AMD EPYC, Intel Xeon).", "r²SCAN+U optical spectrum in VASP, 4 runs (100 to 103 atoms): 650 to 1,017 s each on 16 vCPUs (AMD EPYC)."]}